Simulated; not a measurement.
{"formula": "La2ZrPd3Ge4", "space_group": "P-4m2", "property": "relaxed structure and formation energy", "method": {"name": "r²SCAN", "program": "dft", "known_error": "On alloys and other crystals with few anions or none in our tests, it missed measured formation enthalpies by 0.05 eV per atom and volumes by 1.5% on average. Its competing phases and elements may have used any of our builds. Put on one zero, their energies agreed within 0.13 meV per atom in nine of ten, but about one magnetic run in fifty ended in another state."}, "notes": ["A learned potential took the relaxation's first steps, and DFT finished it. No distortion of lower symmetry was looked for, except any that an order of spins or orbitals brings, so the crystal may be unstable against one.", "The hull is built from a list of measured and predicted phases of these elements, in the same method. Most of those were relaxed by a learned potential and then loosely by DFT, which in a few left the potential's cell as it was.", "In our tests the cohesive energies of 22 transition metals missed by 0.4 eV per atom on average, and a compound carries its elements' errors in proportion.", "The states at the Fermi level are averaged over about 0.1 eV.", "A label such as Pd1 counts that element's sites, in the structure's order.", "Our list of phases has no other structure of this formula, so none was compared."], "structure": {"cell": {"a": 4.325, "c": 10.961}, "sites": [["La", "2g", 0, 0.5, 0.2676], ["Zr", "1a", 0, 0, 0], ["Pd", "1b", 0.5, 0.5, 0], ["Pd", "2g", 0, 0.5, 0.6193], ["Ge", "1c", 0.5, 0.5, 0.5], ["Ge", "1d", 0, 0, 0.5], ["Ge", "2g", 0, 0.5, 0.851]], "relaxed_in": "r²SCAN", "before_relaxation": {"source": "a calculated one from the Alexandria database", "space_group": "P-4m2", "cell": {"a": 4.338, "c": 11.049}, "sites": [["La", "2g", 0, 0.5, 0.2674], ["Zr", "1a", 0, 0, 0], ["Pd", "1b", 0.5, 0.5, 0], ["Pd", "2g", 0, 0.5, 0.6217], ["Ge", "1c", 0.5, 0.5, 0.5], ["Ge", "1d", 0, 0, 0.5], ["Ge", "2g", 0, 0.5, 0.8511]]}}, "values": {"formation_energy_eV_per_atom": -0.883, "energy_above_hull_meV_per_atom": 73, "cohesive_energy_eV_per_atom": 5.02, "band_gap_eV": 0.0, "states_at_fermi_level_per_eV_per_atom": 0.45, "unenhanced_sommerfeld_coefficient_mJ_per_K2_per_mol_of_atoms": 1.06, "density_g_per_cm3": 7.93, "volume_Å3_per_atom": 20.5, "magnetic_order": "none", "dimensions_of_bonding": 3, "is_polar": false, "nearest_neighbours_Å": {"Pd–Ge": 2.53, "Zr–Ge": 2.71, "La–Pd": 3.3}, "neighbours": {"La": "6 Pd (4 at 3.30 and 2 at 3.64 Å), 8 Ge (4 at 3.32 and 4 at 3.34 Å) and 2 Zr at 3.64 Å", "Zr": "4 Ge at 2.71 Å, 4 Pd at 3.06 Å and 4 La at 3.64 Å", "Pd1": "4 Ge at 2.71 Å, 4 Zr at 3.06 Å and 4 La at 3.64 Å", "Pd2": "5 Ge (4 at 2.53 and 1 at 2.54 Å) and 4 La at 3.30 Å", "Ge1 and Ge2": "4 Pd at 2.53 Å, 4 Ge at 3.06 Å and 4 La at 3.34 Å", "Ge3": "3 Pd (1 at 2.54 and 2 at 2.71 Å), 2 Zr at 2.71 Å and 4 La at 3.32 Å"}, "lowest_mixture_of_other_formulas": [{"formula": "La2Pd3Ge3", "space_group": "Pmmn", "share_of_atoms": 0.4, "formation_energy_eV_per_atom": -0.944, "structure_is_by_analogy": true}, {"formula": "La2PdGe3", "space_group": "Fmmm", "share_of_atoms": 0.3, "formation_energy_eV_per_atom": -0.979, "structure_is_from": "Alexandria"}, {"formula": "ZrPdGe", "space_group": "Pnma", "share_of_atoms": 0.3, "formation_energy_eV_per_atom": -0.95, "structure_is_from": "the Materials Project"}], "energy_above_that_mixture_meV_per_atom": 73}, "notes_on_the_results": {"notes": ["The formation energy is relative to double hcp La, ω-Zr (lower in r²SCAN than its usual form), fcc Pd (ferromagnetic in r²SCAN, unlike the real metal; the moments lower that metal by about 10 meV per Pd atom) and diamond Ge.", "No lower state came from starting with parallel spins."]}, "run_times": {"relaxation_and_ground_state": ["The learned potential PET-MAD, first guess at the structure, which DFT may not use (10 atoms): 8 s on 4 vCPUs (Intel Xeon).", "r²SCAN single point, 5 runs (10 atoms): from 23 s (192 k-points, light settings) to 56 s (432 k-points) on 4 vCPUs (Intel Xeon), summing to 3.5 min.", "r²SCAN relaxation (10 atoms, 196 k-points, 4 steps): 11 s on 16 vCPUs (Intel Xeon).", "r²SCAN single point with band energies (10 atoms, 256 k-points, bands at 121 k-points): 12 s on 16 vCPUs (AMD EPYC).", "Together these used 21 vCPU-minutes."]}}